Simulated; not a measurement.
{"title": "Ge₂H₆(g) → Ge₂H₅* + H*, at the two atoms of one dimer (bare Si and bare Si) on Si(001)-2×1", "sort": "dissociative adsorption", "process": "epitaxy on Si from the vapour, or its doping, pretreatment or contamination", "equation": "Ge₂H₆(g) → Ge₂H₅* + H*", "surface": "Si(001)-2×1: rows of dimers, eight to a cell. It is clean. The site is the two atoms of one dimer (Si and Si), which are bare. In the equation, * marks a group on the surface.", "molecules": ["digermane"], "series": [{"series": "dissociative adsorption, as the reaction changes (crystal: Si; face: (001)-2×1; cover of the other sites: none; at the two atoms of one dimer (bare Si and bare Si))", "what_changes": "the reaction", "here": "Ge₂H₆(g) → Ge₂H₅* + H*"}, {"series": "dissociative adsorption, as the crystal changes (reaction: Ge₂H₆(g) → Ge₂H₅* + H*; face: (001)-2×1; cover of the other sites: none; site: the two atoms of one dimer)", "what_changes": "the crystal", "here": "Si, at the two atoms of one dimer (bare Si and bare Si)"}, {"series": "dissociative adsorption, as the face changes (reaction: Ge₂H₆(g) → Ge₂H₅* + H*; crystal: Si; cover of the other sites: none)", "what_changes": "the face", "here": "(001)-2×1, at the two atoms of one dimer (bare Si and bare Si)"}, {"series": "dissociative adsorption, as the cover of the other sites changes (reaction: Ge₂H₆(g) → Ge₂H₅* + H*; crystal: Si; face: (001)-2×1; at the two atoms of one dimer (bare Si and bare Si))", "what_changes": "the cover of the other sites", "here": "none"}, {"series": "dissociative adsorption, as the site changes (reaction: Ge₂H₆(g) → Ge₂H₅* + H*; crystal: Si; face: (001)-2×1; cover of the other sites: none)", "what_changes": "the site", "here": "at the two atoms of one dimer (bare Si and bare Si)"}, {"series": "dissociative adsorption, as the site's atoms change (reaction: Ge₂H₆(g) → Ge₂H₅* + H*; crystal: Si; face: (001)-2×1; cover of the other sites: none; site: the two atoms of one dimer)", "what_changes": "the site's atoms", "here": "at the two atoms of one dimer (bare Si and bare Si)"}], "method": {"slab": "The slab has 7 atomic layers, and was built at the bulk's r²SCAN+rVV10 lattice constants. Its lowest two layers are held, as is the underside's ending of H. The top's reconstruction and cover were chosen, and weren't tested against others. For this record DFT relaxed all but the 64 held atoms of the slab's 144 (Si₁₁₂H₃₂), in a periodic cell of 15.37 by 15.37 Å at 90° (2.36 nm²) that is 27.5 Å high.", "dft": "Plane-wave PAW DFT in our DFT code, with a cutoff of 510 eV (around which the plane waves fade out), the single k-point (0.25, 0.25), Gaussian smearing of 0.02 eV and a dipole correction. Each gas is one molecule in a box, at the same cutoff. Structures were converged on r²SCAN+rVV10's own forces, to 0.03 eV/Å unless a doubt says otherwise, by our optimiser, in which a learned potential only chooses the next point. Each energy is then a single point with a search for lower electronic states, magnetic ones included. The values in HSE06-D3(BJ), rev-vdW-DF2 and RPBE are such single points on r²SCAN+rVV10's structures, and not those methods' own minima or saddles. RPBE has no dispersion term, so can put a state that dispersion binds, as it does a large adsorbed molecule, far too high.", "search": "Paths were searched with the potential PET-MAD (PET-MAD-S 1.6, learned from r²SCAN without spin), with D3(BJ) added. From 2 choices of reacting atoms it relaxed 224 poses with the bonds half made, tried to climb from 35 of them to saddles, and drove the bonds from 36 other starts, and found 11 paths, repeats included. Some of those tries were on this slab with its other bare atoms of group IV capped by H, since the potential can let them catch the fragments. A saddle from there was only a first guess on the bare slab. 5 of the lowest paths were then tried in DFT. The record gives one that runs downhill from the gas if there is one, and otherwise the lowest, preferring those without side reactions. Each saddle has a negative curvature in DFT, and was followed down on both sides. A lower path, or another reaction altogether, may exist. Any barrier between the gas and the path's start wasn't searched for in DFT.", "zero_point_terms": "They are harmonic, from the vibrations of 15 atoms at and around the reacting bonds, with all the others held. Each is for r²SCAN+rVV10's own states, and needn't suit a method whose value is between others.", "warnings": "The optimiser's points go through the program's interface for dynamics, which can warn of a trajectory's energy whenever the search jumps to an unrelated structure. A real change of electronic state at a given structure shows against its single point, and is then listed as a doubt."}, "known_errors": ["This sort of step missed our check against measurements. Against 3 measured activation energies of hydrides' and HCl's sticking on Si(001) and Ge(001), with zero-point terms added and the lowest of our mechanisms for each, r²SCAN+rVV10 was off by 0.33 eV on average (98% of their mean size), and too low in each. On the same structures the error was 0.26 eV (77%) in HSE06-D3(BJ), 0.21 eV (62%) in rev-vdW-DF2, 0.19 eV (57%) in RPBE. An apparent activation energy of sticking is only a rough measure of the saddle's energy from the gas.", "In 94 random steps of this kind, a second search with two to four times the tries found a path more than 0.1 eV lower, or one with no barrier, in 6, where barriers averaged 1.0 eV. Six slower ones hadn't ended, and neither search can find a mechanism that wasn't among its routes.", "On our structures, mostly of non-metals, VASP's single points repeated 133 of r²SCAN+rVV10's barriers to 0.008 eV on average (1% of their mean size), and 159 reaction energies to 0.012 eV (1%). A finer k-mesh moved such values by under 0.01 eV on average (under 1%), and by 0.17 eV at most.", "Energies are electronic ones, extrapolated to no smearing, with no zero-point, thermal or entropy terms and no spin–orbit coupling. They hold for this slab and coverage, and the slab's size wasn't varied for this case."], "reacting_bonds": {"site_and_mechanism": "Ge₂H₅ goes to a surface Si atom and H to the other", "bonds_to_form": ["Ge146–Si11", "H147–Si12"], "bonds_to_break": ["Ge146–H147"]}, "outcome": "One saddle was found on the path.", "values": [{"quantity": "barrier", "definition": "The energy of the saddle less that of the adsorbed complex. The path itself starts 0.09 eV above the latter, and no barrier between those two was calculated.", "eV": {"r²SCAN+rVV10": 0.29, "HSE06-D3(BJ)": 0.36, "rev-vdW-DF2": 0.32, "RPBE": 0.25}, "agreement": "The slab's 3 methods with dispersion span 0.07 eV, or 24% of r²SCAN+rVV10's value.", "zero_point_term_to_add_eV": {"r²SCAN+rVV10": -0.05}}, {"quantity": "saddle's energy from the gas", "definition": "The energy of the saddle less that of the reactants apart. It's negative where the saddle lies below the gas's level.", "eV": {"r²SCAN+rVV10": -0.42, "HSE06-D3(BJ)": -0.56, "rev-vdW-DF2": -0.36, "RPBE": 0.31}, "agreement": "The slab's 3 methods with dispersion agree on the sign, and span 0.20 eV, or 48% of r²SCAN+rVV10's value. RPBE, without dispersion, has the opposite sign to r²SCAN+rVV10.", "zero_point_term_to_add_eV": {"r²SCAN+rVV10": -0.04}}, {"quantity": "reverse barrier", "definition": "The energy of the saddle less that of the path's end.", "eV": {"r²SCAN+rVV10": 2.36, "HSE06-D3(BJ)": 2.37, "rev-vdW-DF2": 2.19, "RPBE": 2.14}, "agreement": "The slab's 3 methods with dispersion span 0.18 eV, or 8% of r²SCAN+rVV10's value.", "zero_point_term_to_add_eV": {"r²SCAN+rVV10": -0.06}}, {"quantity": "largest rise", "definition": "Each method's own largest rise from one state to a later one, between the reactants and the products, among the states that it calculated. In r²SCAN+rVV10 it's from the adsorbed complex to the saddle.", "eV": {"r²SCAN+rVV10": 0.29, "HSE06-D3(BJ)": 0.36, "rev-vdW-DF2": 0.32, "RPBE": 0.31}, "agreement": "The slab's 3 methods with dispersion span 0.07 eV, or 24% of r²SCAN+rVV10's value.", "zero_point_term_to_add_eV": {"r²SCAN+rVV10": -0.05}}, {"quantity": "adsorption energy", "definition": "The energy of the adsorbed complex less that of the reactants apart. It's negative where the gas binds, before it reacts. Only places near the reacting sites were searched.", "eV": {"r²SCAN+rVV10": -0.71, "HSE06-D3(BJ)": -0.91, "rev-vdW-DF2": -0.68, "RPBE": 0.05}, "agreement": "The slab's 3 methods with dispersion agree on the sign, and span 0.23 eV, or 32% of r²SCAN+rVV10's value. RPBE, without dispersion, has the opposite sign to r²SCAN+rVV10.", "zero_point_term_to_add_eV": {"r²SCAN+rVV10": 0.01}}, {"quantity": "reaction energy", "definition": "The energy of the path's end less that of the reactants apart. It's negative where the step releases energy. The product is the minimum in which this path ends, and may not be the lowest.", "eV": {"r²SCAN+rVV10": -2.78, "HSE06-D3(BJ)": -2.92, "rev-vdW-DF2": -2.55, "RPBE": -1.83}, "agreement": "The slab's 3 methods with dispersion agree on the sign, and span 0.37 eV, or 13% of r²SCAN+rVV10's value. RPBE, without dispersion, has the same sign as r²SCAN+rVV10.", "zero_point_term_to_add_eV": {"r²SCAN+rVV10": 0.03}}], "rate_constants": {"about": "log₁₀ of rates in s⁻¹ over one saddle at one site, by harmonic transition-state theory. Each takes its method's energies, and r²SCAN+rVV10's quantum vibrations of the atoms that the zero-point terms cover, with those under 50 cm⁻¹ raised to that. The spread is that of the methods with dispersion. It isn't the whole error, since tunnelling, other paths, anharmonic motion and the other atoms' entropy are left out. None is given where a barrier is too low for the theory, or from a molecule that the method binds by under 3kT. They haven't been checked against measurements, and aren't rates of growth or etching.", "tables": [{"of": "From the gas over the saddle. It's for a free site and an ideal gas at 1 Torr, and holds while adsorbed molecules mostly desorb again. None is given where they would mostly fill the site.", "rates": [{"celsius": 400, "log10_per_second": {"r²SCAN+rVV10": 4.0, "HSE06-D3(BJ)": null, "rev-vdW-DF2": 3.5, "RPBE": -1.5}}, {"celsius": 600, "log10_per_second": {"r²SCAN+rVV10": 3.4, "HSE06-D3(BJ)": 4.1, "rev-vdW-DF2": 3.0, "RPBE": -0.8}, "spread_in_decades": 1.1}, {"celsius": 800, "log10_per_second": {"r²SCAN+rVV10": 3.0, "HSE06-D3(BJ)": 3.7, "rev-vdW-DF2": 2.7, "RPBE": -0.4}, "spread_in_decades": 1.0}, {"celsius": 1000, "log10_per_second": {"r²SCAN+rVV10": 2.8, "HSE06-D3(BJ)": 3.4, "rev-vdW-DF2": 2.6, "RPBE": -0.1}, "spread_in_decades": 0.8}]}, {"of": "From the adsorbed complex over the saddle. The molecule can desorb instead, so this doesn't rank gases by how readily they react.", "rates": [{"celsius": 400, "log10_per_second": {"r²SCAN+rVV10": 10.1, "HSE06-D3(BJ)": 9.6, "rev-vdW-DF2": 9.9, "RPBE": null}, "spread_in_decades": 0.5}, {"celsius": 600, "log10_per_second": {"r²SCAN+rVV10": 10.6, "HSE06-D3(BJ)": 10.2, "rev-vdW-DF2": 10.4, "RPBE": null}, "spread_in_decades": 0.4}, {"celsius": 800, "log10_per_second": {"r²SCAN+rVV10": 10.8, "HSE06-D3(BJ)": 10.5, "rev-vdW-DF2": 10.7, "RPBE": null}, "spread_in_decades": 0.3}, {"celsius": 1000, "log10_per_second": {"r²SCAN+rVV10": 11.0, "HSE06-D3(BJ)": 10.8, "rev-vdW-DF2": 10.9, "RPBE": null}, "spread_in_decades": 0.2}]}, {"of": "Backwards from the path's end over the saddle.", "rates": [{"celsius": 400, "log10_per_second": {"r²SCAN+rVV10": -4.2, "HSE06-D3(BJ)": -4.3, "rev-vdW-DF2": -3.0, "RPBE": -2.5}, "spread_in_decades": 1.3}, {"celsius": 600, "log10_per_second": {"r²SCAN+rVV10": -0.2, "HSE06-D3(BJ)": -0.3, "rev-vdW-DF2": 0.7, "RPBE": 1.1}, "spread_in_decades": 1.0}, {"celsius": 800, "log10_per_second": {"r²SCAN+rVV10": 2.3, "HSE06-D3(BJ)": 2.2, "rev-vdW-DF2": 3.1, "RPBE": 3.3}, "spread_in_decades": 0.9}, {"celsius": 1000, "log10_per_second": {"r²SCAN+rVV10": 4.0, "HSE06-D3(BJ)": 4.0, "rev-vdW-DF2": 4.7, "RPBE": 4.9}, "spread_in_decades": 0.7}]}]}, "notes": ["HSE06-D3(BJ)'s values are less sure, since the program warned of the surface before the step, the saddle, the path's end and the adsorbed complex (dispersion reference change)."], "states": {"about": "All of these are r²SCAN+rVV10's, unless a key names another method. An atom's number is its place in the cell, and a bonded neighbour is any atom within about 1.3 times the sum of the covalent radii, which at a saddle can be a mere contact. Energies count from the surface before the step, with any arriving gas far away. An imaginary wavenumber is from DFT's curvature along a direction that the optimiser's model gave, so its size is a lower limit. Stiff vibrations are the harmonic ones above 1300 cm⁻¹, of the atoms around the reacting bonds alone. Bader's charges are left out where their basins were doubtful, and on a slab with covalent bonds between like atoms, where their signs can mislead. Löwdin's are on another scale, and are too positive by the electrons that their orbitals miss, as their mean shows. A slab's gap and edges are those of the whole thin slab at its k-points, surface states and underside included, so they aren't the material's own. Those points omit Γ, so they can overstate even the slab's gap, and serve only to compare states. Where a molecule has no bound empty level, its LUMO is a state of its box. The dipole is the whole cell's, and is positive where its positive end is on top.", "in_order": [{"state": "the surface before the step", "is": "a minimum", "bonded_neighbours_Å": {"Si11": "Si12 2.34, Si23 2.39, Si27 2.39", "Si12": "Si24 2.33, Si28 2.33, Si11 2.34"}, "loewdin_charges_e": {"Si11": -0.12, "Si12": 0.24, "mean of all atoms": 0.04}, "gap_eV": {"r²SCAN+rVV10": 0.58, "HSE06-D3(BJ)": 0.96}, "band_edges_from_the_vacuum_eV": {"r²SCAN+rVV10": {"highest_filled": -5.34, "lowest_empty": -4.76}, "HSE06-D3(BJ)": {"highest_filled": -5.51, "lowest_empty": -4.55}}, "dipole_e_Å": -0.33}, {"state": "the arriving gas", "is": "a molecule of Ge₂H₆", "lengths_Å": {"Ge146–H147": 1.52}, "stiff_vibrations_per_cm": [2136, 2141, 2145, 2146, 2155, 2156], "bonded_neighbours_Å": {"Ge146": "H148 1.52, H149 1.52, H147 1.52, Ge145 2.40", "H147": "Ge146 1.52"}, "loewdin_charges_e": {"Ge146": 0.28, "H147": -0.04, "mean of all atoms": 0.04}, "homo_lumo_gap_eV": {"r²SCAN+rVV10": 6.99, "HSE06-D3(BJ)": 7.16}}, {"state": "the adsorbed complex", "is": "a minimum off the path, the lowest that was found with the gas whole, which may lie at another site", "energy_eV": -0.71, "lengths_Å": {"Ge146–H147": 1.62, "H147–Si12": 1.75, "Ge146–Si12": 3.18}, "stiff_vibrations_per_cm": [1739, 2132, 2137, 2157, 2161, 2169], "bonded_neighbours_Å": {"Si12": "H147 1.75, Si24 2.35, Si28 2.35, Si11 2.41", "Ge146": "H148 1.52, H149 1.53, H147 1.62, Ge145 2.41", "H147": "Ge146 1.62, Si12 1.75"}, "loewdin_charges_e": {"Si12": 0.24, "Ge146": 0.4, "H147": -0.07, "mean of all atoms": 0.04}, "gap_eV": {"r²SCAN+rVV10": 0.6, "HSE06-D3(BJ)": 0.98}, "dipole_e_Å": 0.12}, {"state": "the path's start", "is": "a minimum", "energy_eV": -0.62, "lengths_Å": {"Ge146–Si11": 3.72, "H147–Si12": 1.74, "Ge146–H147": 1.63}}, {"state": "the saddle", "is": "a saddle", "energy_eV": -0.42, "lengths_Å": {"Ge146–Si11": 3.08, "H147–Si12": 1.61, "Ge146–H147": 1.8}, "angles_deg": {"H147–Ge146–Si11": 72, "Ge146–H147–Si12": 124}, "imaginary_wavenumber_per_cm": 167, "stiff_vibrations_per_cm": [1619, 1650, 2066, 2110, 2142, 2154], "bonded_neighbours_Å": {"Si11": "Si23 2.36, Si27 2.38, Si12 2.40", "Si12": "H147 1.61, Si24 2.35, Si28 2.37, Si11 2.40", "Ge146": "H148 1.52, H149 1.54, H147 1.80, Ge145 2.40", "H147": "Si12 1.61, Ge146 1.80"}, "loewdin_charges_e": {"Si11": -0.2, "Si12": 0.22, "Ge146": 0.38, "H147": -0.05, "mean of all atoms": 0.04}, "gap_eV": {"r²SCAN+rVV10": 0.63, "HSE06-D3(BJ)": 1.0}, "dipole_e_Å": 0.21}, {"state": "the path's end", "is": "a minimum", "energy_eV": -2.78, "lengths_Å": {"Ge146–Si11": 2.38, "H147–Si12": 1.49, "Ge146–H147": 3.94}, "stiff_vibrations_per_cm": [1693, 2067, 2093, 2123, 2131, 2153], "bonded_neighbours_Å": {"Si11": "Si23 2.35, Si27 2.36, Si12 2.40, Ge146 2.38", "Si12": "H147 1.49, Si24 2.36, Si28 2.36, Si11 2.40", "Ge146": "H149 1.53, H148 1.53, Si11 2.38, Ge145 2.43", "H147": "Si12 1.49"}, "loewdin_charges_e": {"Si11": 0.06, "Si12": 0.16, "Ge146": 0.17, "H147": -0.04, "mean of all atoms": 0.04}, "gap_eV": {"r²SCAN+rVV10": 0.63, "HSE06-D3(BJ)": 1.01}, "dipole_e_Å": 0.08, "other_bonds_since_the_reactants": "Si7–H150 formed"}]}, "structures": {"about": "Positions in Å of the reacting groups and the atoms that hold them, with the vacuum along +z. The slab is periodic in its plane, so two bonded atoms may be printed a cell apart. The minima and saddles are r²SCAN+rVV10's.", "the path's start": "Si7 8.68 3.86 14.53; Si11 8.29 7.70 15.29; Si12 10.62 7.68 14.70; Si23 7.79 5.89 13.81; Si24 11.41 5.66 13.77; Si27 7.80 9.50 13.80; Si28 11.41 9.70 13.79; Ge145 9.73 6.01 18.57; Ge146 11.09 7.82 17.74; H147 11.49 7.49 16.20; H148 10.43 9.19 17.65; H149 12.49 7.95 18.32; H150 8.86 5.45 17.47; H151 10.67 4.95 19.13; H152 8.88 6.61 19.68", "the saddle": "Si7 8.65 3.88 14.65; Si11 8.33 7.61 15.14; Si12 10.69 7.64 14.75; Si23 7.81 5.83 13.68; Si24 11.42 5.66 13.72; Si27 7.77 9.51 13.82; Si28 11.42 9.70 13.82; Ge145 8.40 5.14 17.74; Ge146 10.05 6.88 17.59; H147 11.15 7.43 16.28; H148 9.56 8.20 18.15; H149 11.36 6.45 18.27; H150 7.99 4.54 16.31; H151 8.90 3.91 18.48; H152 7.12 5.73 18.32", "the path's end": "Si7 8.66 3.85 14.73; Si11 8.47 7.65 14.94; Si12 10.88 7.67 14.96; Si23 7.83 5.78 13.67; Si24 11.42 5.69 13.79; Si27 7.79 9.58 13.77; Si28 11.41 9.66 13.81; Ge145 6.97 4.89 17.23; Ge146 7.49 7.25 17.07; H147 11.34 7.66 16.38; H148 6.11 7.90 17.21; H149 8.33 7.64 18.28; H150 8.02 4.00 16.35; H151 7.17 4.20 18.59; H152 5.64 4.48 16.60"}, "run_times": ["relaxations with the learned potential PET-MAD and D3(BJ) (144 atoms): 34 s on 8 vCPUs (AMD EPYC).", "r²SCAN+rVV10 relaxation in our DFT code, with the learned potential PET-MAD choosing the steps, 5 runs (144 to 152 atoms): 44 to 180 s each on 16 vCPUs (AMD EPYC).", "r²SCAN+rVV10 single point in our DFT code, with a search for lower electronic states, 8 runs (144 to 152 atoms): 110 to 243 s each on 16 vCPUs (AMD EPYC, Intel Xeon).", "search for the step's paths with the learned potential PET-MAD and D3(BJ), 2 runs (152 to 166 atoms): 3,842 to 4,824 s each on 16 vCPUs (Intel Xeon).", "r²SCAN+rVV10 relaxation of a molecule in our DFT code, with the learned potential PET-MAD choosing the steps (8 atoms): 21 s on 8 vCPUs (AMD EPYC).", "r²SCAN+rVV10 single point of a molecule in our DFT code, with a search for lower electronic states (8 atoms): 20 s on 8 vCPUs (AMD EPYC).", "r²SCAN+rVV10 search for saddles and their ends in our DFT code, with the learned potential PET-MAD choosing the steps (152 atoms): 2,785 s on 16 vCPUs (Intel Xeon).", "rev-vdW-DF2 single point of a molecule in our DFT code, with a search for lower electronic states (8 atoms): 14 s on 8 vCPUs (AMD EPYC).", "RPBE single point of a molecule in our DFT code, with a search for lower electronic states (8 atoms): 6 s on 8 vCPUs (AMD EPYC).", "HSE06-D3(BJ) single point of a molecule in our DFT code, with a search for lower electronic states (8 atoms): 18 s on 8 vCPUs (AMD EPYC).", "rev-vdW-DF2 single point in our DFT code, with a search for lower electronic states (144 atoms): 59 s on 16 vCPUs (AMD EPYC).", "RPBE single point in our DFT code, with a search for lower electronic states (144 atoms): 51 s on 16 vCPUs (AMD EPYC).", "HSE06-D3(BJ) single point in our DFT code, with a search for lower electronic states (144 atoms): 22 s on one H200.", "rev-vdW-DF2 single points on 3 structures in our DFT code, with a search for lower electronic states (152 atoms): 276 s on 16 vCPUs (AMD EPYC).", "RPBE single points on 3 structures in our DFT code, with a search for lower electronic states (152 atoms): 230 s on 16 vCPUs (Intel Xeon).", "HSE06-D3(BJ) single points on 3 structures in our DFT code, with a search for lower electronic states (152 atoms): 61 s on one H200.", "r²SCAN+rVV10 force constants by finite differences in our DFT code, 4 runs (144 to 152 atoms): 399 to 3,590 s each on 16 vCPUs (AMD EPYC, Intel Xeon).", "r²SCAN+rVV10 force constants by finite differences in our DFT code (8 atoms): 106 s on 8 vCPUs (AMD EPYC)."]}